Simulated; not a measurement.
{"formula": "Y2MnGaC", "space_group": "P4/mmm", "property": "magnetocrystalline anisotropy and orbital moments", "method": {"name": "r²SCAN with spin–orbit coupling, in the projected form, by second variation, summed by tetrahedra", "program": "dft", "known_error": "On 20 ferromagnetic metals in our tests, given their measured structures and orders, it had the measured easy direction for 16 and the anisotropy constant within a factor of two for 10, but another order can reverse its sign. r²SCAN has no unique form for spins that can tilt. On 60 random magnets with small cells, in the DFT code but with smearing, older PAW data and coarser k-meshes, the spin–orbit part in its multicollinear form, which we trust less, differed from the projected form's by a median of 21%, and had the other sign for 6. In the projected form, second variation came within 10% of self-consistent runs for 56 of the 58 of those that had both."}, "notes": ["In the calculated order, spins are opposed in all of the Mn–Mn pairs at 3.95 Å and in none at 4.93 Å. The real crystal's pattern can be another.", "The anisotropy is for 0 K, and includes the dipolar energy. We haven't tested the orbital moments against measurements.", "The remaining notes are on the crystal's structure and ground state.", "r²SCAN can give a metal moments that are too large, or that the real one lacks, and can choose the wrong order."], "values": {"anisotropy_constant_MJ_per_m3": -0.32, "anisotropy_energy_meV_per_magnetic_atom": -0.19, "easy_plane_at_right_angles_to": "c", "direction_is_clear_of_the_k_point_error": true, "orbital_moments_μB": {"spins along c": {"Mn": 0.008}, "spins along a": {"Mn": 0.003}}}, "structure": {"cell": {"a": 4.925, "c": 3.946}, "sites": [["Y", "2e", 0, 0.5, 0.5], ["Mn", "1a", 0, 0, 0], ["Ga", "1c", 0.5, 0.5, 0], ["C", "1b", 0, 0, 0.5]], "relaxed_in": "r²SCAN", "starting_structure": "a calculated one from the Alexandria database"}, "ground_state": {"method": "r²SCAN", "program": "dft", "energy_above_hull_meV_per_atom": null, "magnetic_order": "antiferromagnetic"}, "notes_on_the_results": {"notes": ["Spin–orbit coupling is added to the collinear state by second variation. In r²SCAN the spin moments within atomic spheres are Mn ±3.07, Ga ±0.05 μB.", "The spins lie in the plane at right angles to c. Along c they cost 0.194 meV per magnetic atom more, so K = −0.325 MJ/m³, to within about 0.004 from the k-points and how they are summed.", "In meV per magnetic atom, the energy along a less that along c is made of −0.152 from spin–orbit coupling in second variation with smearing, +0.003 from removing the smearing and −0.046 from the dipolar fields between the atoms (without a sample's shape). Half the change in each element's spin–orbit energy is Y +0.043, Mn −0.206, Ga +0.012, C +0.003. That splits what two elements cause together equally between them, and would add up to the first part if second order were exact.", "Orbital moments are means over a site's atoms, projected on orthogonalised (Löwdin) atomic orbitals, in second variation, and positive where parallel to the atom's spin.", "The dipolar part is summed over the spin density of the run without spin–orbit coupling. It leaves out each atom's field on itself, taking an atom to be all the points that lie nearest to it. With touching spheres as the atoms, it would be −0.083 meV per magnetic atom, in place of −0.046.", "In its projected form, r²SCAN sees the spin density only along the direction that is being tested, so a tilt of the spins away from that direction has no exchange field.", "The finest k-mesh has 1,728 points. The directions' energies are summed on it by tetrahedra, which have no smearing but converge more slowly with the k-mesh. The density, the spin and orbital moments and the elements' shares have a Gaussian smearing of 0.1 eV. The PAW data and the cutoff, of 528 eV, are the defaults of the DFT code.", "The remaining notes are on the crystal's structure and ground state.", "The energy above the hull isn't given."]}, "run_times": {"this_property": ["r²SCAN single point (10 atoms, 216 k-points, spin-polarised): 44 s on 4 vCPUs (Intel Xeon).", "NumPy and SciPy, dipolar sum over the spin density: 12 s on 4 vCPUs (Intel Xeon).", "r²SCAN single point with force-theorem magnetic anisotropy, continued from the converged state (10 atoms, 216 k-points, 1,728-point k-mesh for the non-self-consistent bands, spin-polarised): 11 min on 4 vCPUs (Intel Xeon).", "Together these used 50 vCPU-minutes."]}}